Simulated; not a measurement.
{"material": "amorphous Si₄₉H₂₄N₁₅C₁₂ at 2.322 g/cm³", "nominal_atomic_percent": {"C": 12.0, "H": 24.0, "N": 15.0, "Si": 49.0}, "how_its_cells_were_made": "Learned potentials (NEPs) cooled 6 melts of about 119 atoms (starting temperature 3200 to 4000 K) at 7 to 35 K/ps, at the stated density. Of several coolings of each, the amorphous one of lowest energy was annealed by the learned potential PET-MAD. The amorphous ones were 3 from NEP89 and 2 from the NEP fitted to PBEsol. VASP, in r²SCAN+rVV10 without spin, then relaxed each glass's atoms at 0 K. Springs hindered gas molecules from forming while it was hot. The density is an input. So fast a quench leaves far more dangling bonds than a real film has, and the composition may really crystallise or unmix.", "remarks": ["Some of these results are doubtful; see the notes after them."], "cell": "Number 5 of 5. One cell's values scatter about the glass's.", "atoms_in_the_cell": {"C": 14, "H": 28, "N": 18, "Si": 58}, "structure": {"method": "A learned potential's quench, last relaxed in r²SCAN+rVV10 by our DFT code.", "cubic_cell_side_angstrom": 11.411, "positions_angstrom": {"C": [[2.48, 1.75, 0.7], [11.37, 11.28, 1.72], [5.89, 6.2, 7.15], [5.43, 0.56, 7.62], [7.51, 5.36, 4.51], [1.52, 4.55, 8.58], [2.85, 1.29, 9.09], [8.51, 4.67, 8.74], [7.94, 7.65, 8.85], [4.75, 11.15, 10.99], [5.2, 7.04, 4.33], [7.41, 1.78, 4.96], [3.77, 6.83, 9.34], [6.11, 5.3, 9.98]], "H": [[1.92, 3.27, 4.86], [1.22, 1.78, 3.31], [11.32, 8.84, 0.15], [6.63, 1.64, 4.21], [6.91, 0.09, 2.65], [5.12, 1.44, 1.79], [2.52, 10.17, 4.74], [4.38, 11.33, 5.15], [2.82, 4.85, 3.29], [5.3, 4.45, 3.1], [6.33, 3.07, 1.14], [8.02, 3.4, 2.72], [9.95, 2.37, 3.44], [2.15, 2.66, 6.84], [4.11, 2.95, 3.97], [6.0, 9.97, 5.89], [11.34, 9.64, 9.31], [4.01, 2.1, 5.9], [0.76, 5.82, 4.13], [0.23, 5.4, 1.85], [1.4, 7.99, 10.18], [4.09, 3.67, 1.66], [0.4, 3.32, 10.86], [1.81, 4.37, 1.22], [1.66, 6.0, 10.89], [11.37, 3.7, 4.73], [7.21, 0.11, 9.97], [0.59, 10.46, 5.52]], "N": [[6.3, 3.47, 6.49], [5.5, 8.97, 8.26], [8.12, 1.7, 7.8], [3.06, 11.37, 2.47], [10.64, 2.67, 8.49], [0.21, 0.84, 10.22], [7.88, 8.01, 5.81], [3.79, 5.01, 5.68], [3.54, 7.91, 6.59], [10.31, 8.82, 6.8], [3.45, 4.2, 10.63], [7.96, 10.24, 7.63], [2.0, 10.55, 11.3], [9.18, 3.65, 6.17], [9.65, 0.13, 5.94], [10.01, 9.49, 4.08], [5.56, 2.35, 10.14], [4.25, 3.77, 8.14]], "Si": [[9.01, 0.22, 7.59], [3.98, 0.69, 6.35], [9.31, 7.45, 10.12], [4.91, 3.92, 9.73], [8.58, 8.61, 7.29], [9.85, 10.8, 2.88], [4.71, 0.96, 9.44], [0.36, 5.55, 7.36], [9.09, 3.16, 7.83], [6.65, 6.77, 5.55], [6.2, 10.27, 7.33], [10.57, 10.09, 5.6], [0.94, 9.83, 1.04], [2.07, 0.16, 7.64], [6.67, 1.79, 6.81], [1.89, 0.81, 10.63], [7.77, 4.54, 10.5], [6.75, 6.78, 1.31], [2.29, 8.99, 7.36], [9.37, 3.05, 2.19], [3.14, 3.97, 4.44], [3.59, 6.75, 5.25], [1.59, 0.92, 2.16], [2.65, 3.1, 8.16], [3.16, 9.91, 3.41], [10.54, 4.58, 5.59], [1.9, 8.21, 2.35], [7.63, 3.69, 5.36], [0.42, 7.83, 6.6], [6.6, 10.57, 10.96], [9.32, 5.95, 4.11], [7.12, 5.94, 8.51], [8.65, 1.4, 0.68], [10.18, 5.23, 2.06], [8.75, 6.09, 0.5], [10.38, 9.5, 10.44], [5.08, 8.54, 3.18], [0.05, 3.86, 9.52], [4.01, 0.7, 1.16], [6.47, 8.58, 9.69], [7.27, 8.67, 2.53], [10.13, 5.61, 9.03], [11.13, 0.98, 8.55], [6.09, 5.69, 3.26], [5.23, 6.84, 10.75], [4.67, 7.48, 7.82], [2.94, 3.55, 0.73], [8.96, 0.85, 4.54], [5.01, 4.57, 6.84], [2.57, 5.49, 9.83], [1.37, 7.16, 4.41], [6.89, 2.58, 11.25], [7.78, 10.77, 1.67], [10.5, 0.29, 0.0], [2.7, 8.33, 9.53], [8.79, 8.22, 4.24], [3.55, 9.72, 11.11], [3.95, 7.9, 1.18]]}}, "density": {"method": "It's an input.", "g_per_cm3": 2.32}, "pressure": {"method": "The static pressure at that density, in r²SCAN+rVV10 by our DFT code.", "known_error": "It was within 1.5 GPa of VASP's in 19 films. It depends on the quench, and isn't a prediction of a deposited film's stress.", "gpa": -0.5}, "thermal_conductivity": {"method": "Calculated by the harmonic theory of Allen and Feldman, in r²SCAN+rVV10 without spin, by our plane-wave PAW DFT code. That relaxed the cell's atoms again at its volume, to 0.003 eV/Å, and found its force constants by perturbation theory, at 500 eV and the k-point (¼, ¼, ¼). They were interpolated to 4×4×4 wavevectors, with the long-ranged forces of the Born charges. A mode's diffusivity sums its couplings to the others by the heat flux, and we gave that sum's delta function a Gaussian's standard deviation of 1.5 meV, which is four spacings of the lower half of the modes. The modes have Bose–Einstein statistics, and the structure is frozen at every temperature. Anharmonicity, the long free paths of sound waves, any electrons' heat and a film's interfaces are left out.", "known_error": "It failed its check, and can read far too low. For 17 films of silicon nitride, silicon and carbon at room temperature, it gave a median 0.7 of the measured value, and 0.4 to 1.0 for eight in ten. It told them apart no better than one constant does. Hydrogenated silicon came out at a third of the measured value, and a bulk diamond-like carbon at under a tenth. Three carbon films read 0.8 to 1.5 at room temperature, and 0.4 to 0.9 at 100 K.", "cautions": ["Some of these results are doubtful; see the notes after them."], "at_300_k_w_per_m_k": 0.736, "along_x_y_and_z_at_300_k_w_per_m_k": [0.738, 0.853, 0.617], "by_temperature_w_per_m_k": {"100 K": 0.346, "150 K": 0.5, "200 K": 0.607, "250 K": 0.682, "300 K": 0.736, "400 K": 0.806, "500 K": 0.846, "600 K": 0.871}, "notes_on_the_results": {"cautions": ["In this cell, halving or doubling the Gaussian changes the value at 100 K by 11%."]}}, "dielectric_response": {"method": "Perturbation theory in r²SCAN+rVV10 by our DFT code, on a shifted 2×2×2 mesh, with the ions' part from the harmonic modes at Γ. One soft mode can dominate that part in a cell.", "known_error": "These weren't checked against measurements, and defect levels in a quenched cell's gap can inflate them. In 16 cells the electronic constant was a median 7% above that of a method in VASP, and the static one 11%.", "electronic_dielectric_constant": 7.72, "static_dielectric_constant": 10.7, "mean_born_charges_e": {"C": -2.51, "H": -0.52, "N": -2.99, "Si": 1.78}}, "notes_on_the_results": {"remarks": ["1 of the 6 melts ended with crystallites or stacked layers, and is left out.", "The cells together hold free molecules, which a real film might lose: 2 CH4."]}, "run_times": ["r²SCAN+rVV10 relaxation, perturbation theory with a field and Allen–Feldman sums in our DFT code (118 atoms): 736 s on 16 vCPUs (AMD EPYC)."]}